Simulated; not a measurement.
{"formula": "CuMnGaS3", "space_group": "Cm", "property": "band gap", "method": {"name": "HSE06, without phonons or spin–orbit coupling", "program": "dft", "known_error": "In our tests on 44 magnetic insulators of 3d metals, HSE06 missed the measured gap, mostly an edge of absorption, by 0.7 eV on average, and was usually too wide."}, "notes": ["Whether the gap is direct is judged in the zone of the magnetic cell, which is twice as large as the crystal's primitive cell and folds its bands.", "The remaining notes are on the crystal's structure and ground state.", "r²SCAN can choose the wrong magnetic order, or give one to a crystal that really has none."], "values": {"band_gap_eV": 2.05, "gap_type": "indirect, but nearly direct", "least_direct_gap_eV": 2.07}, "structure": {"cell": {"a": 12.643, "b": 3.772, "c": 5.437, "beta": 115.43}, "sites": [["Cu", "2a", 0, 0, 0], ["Mn", "2a", 0.3341, 0, 0.3293], ["Ga", "2a", 0.6611, 0, 0.6416], ["S", "2a", 0.1595, 0, 0.8954], ["S", "2a", 0.5026, 0, 0.2397], ["S", "2a", 0.8321, 0, 0.5958]], "relaxed_in": "r²SCAN", "starting_structure": "a calculated one, made by putting other elements into a structure from the Materials Project or the Crystallography Open Database and relaxing it with the learned potential PET-OMat"}, "ground_state": {"method": "r²SCAN", "program": "dft", "energy_above_hull_meV_per_atom": 23, "band_gap_eV": 1.22, "magnetic_order": "antiferromagnetic"}, "run_times": {"this_property": ["HSE06 single point with band energies (12 atoms, 48 k-points, bands at 5 k-points, spin-polarised): 1.7 min on 16 vCPUs (Intel Xeon)."]}}